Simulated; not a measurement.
{"material": "Hf0.5Zr0.5O2 with Sc on 6.25% of the cation sites and compensating vacancies on 1.56% of the O sites, as a (111) film at +2% biaxial strain", "series": ["Hf0.5Zr0.5O2 with 2 X on cation sites and 1 anion vacancy, in a cell of 32 formula units, as a (111) film at +2% strain: the element X changes", "Hf0.5Zr0.5O2 with 2 Sc on cation sites and 1 anion vacancy, in a cell of 32 formula units, as a (111) film: the strain changes", "Fluorite oxides with 2 Sc on cation sites and 1 anion vacancy, in a cell of 32 formula units, as a (111) film at +2% strain: the host changes", "Hf0.5Zr0.5O2 with 2n Sc on cation sites and n anion vacancies, in a cell of 32 formula units, as a (111) film at +2% strain: the number n changes"], "method": "Plane-wave PAW DFT in our DFT code, with static nuclei, in a neutral periodic cell of 32 formula units, Hf15Zr15Sc2O63. Structures were searched with the learned potential PET-MAD, which also proposed the steps, and relaxed on r²SCAN+rVV10's forces at the k-point (¼, ¼, ¼). Values in r²SCAN, PBEsol and LDA are each relaxed again in that functional, on its own lattice, and HSE06's are single points on the r²SCAN+rVV10 structures. Energies, gaps and charges are taken on four k-points that include Γ, after a search for lower electronic states, which also tries spin in the main method, and in the others if the gap is narrow. A gap is between the last filled and the first empty level there, a defect's included. The smooth cutoff is centred at 570 eV, or 510 eV in HSE06. The film is a bulk cell with no surfaces, whose plane is held at this strain from the same composition's stress-free polar phase (positive is tensile). It can stretch and shear out of that plane. The polar phase's long axis is a, its polar and spacer layers alternate along b, and its polar axis is c. Space groups are those of the pure oxides. The starting state was tested for a plateau by relaxing its atoms further, towards 0.001 eV/Å, and then its cell if they moved, and any fall of over 0.5 meV per formula unit was kept. The reversed states and any minimum on a route weren't tested so. The cations are in one fixed quasi-random arrangement. Coordinations are Hoppe's effective ones, with their weighted bond lengths. The dopants' and vacancies' sites aren't searched again in the reversed state, so it can differ in energy. Uniform reversal is a climbing elastic band on which the rows of anions along c are held in step, as is the ions' net shift along a and b. The atoms are otherwise free. A barrier is its top over the starting state. That top wasn't tested for a second unstable direction, so a lower way may lie beside it. The polarisation is half the charge that a reversal moves along c, by Berry phases. Those phases, and the images' and the reversed state's energies, are at (¼, ¼, ¼). The steepest slope is the field along c at which the band's own path would run downhill throughout. Nothing is relaxed in a field, so it only estimates the intrinsic coercive field. Real films switch by nuclei and moving walls, at lower fields. The free path holds no atoms, and its barrier depends on the cell's size. It was searched with PET-MAD, on which its way between the saddles rests. The other methods have only the saddle that is highest in the main one.", "known_errors": ["The checks against measurements give mean differences, for r²SCAN+rVV10 unless another method is named. Our marks were set beforehand. A value's is in brackets, and changes between compositions or stresses have to be within 50% of their size, with 80% going the right way.", "The polarisation by the tetragonal route, against spontaneous ones inferred from Y-doped HfO2 films: 12% off on 3 values (mark 20%). This met our marks.", "That polarisation, against √3 times the remanent one of (111) HfO2 films with Ce, Y or Zr: 2.1 times as large on 5 values (mark 20%); the changes are 46% off; 2 of 2 go the right way. This missed our marks. A remanent value counts only the part of a film that is polar and switches.", "The steepest slope of a uniform reversal's energy against its polarisation, on the route where it's least, against the coercive fields along c of (111) HfO2 films with Ce, Y or Zr: 7.7 times as large on 5 values (mark 50%). This missed our marks. Films switch by nuclei and moving walls.", "Barriers have no measured values. Other dopants weren't checked, nor the effects of vacancies or strain.", "VASP's r²SCAN+rVV10 differs by 4% on 22 barriers (of 74 meV per formula unit on average).", "In undoped crystals, on 24 barriers (of 106 meV per formula unit on average), the differences from the RPA are 5% for r²SCAN+rVV10, 7% for r²SCAN, 5% for PBEsol, 9% for LDA and 12% for HSE06.", "The free path is searched twice, the second time harder, and the lower sound one is kept. ", "Our DFT code warns that the Berry phases' mesh is coarse, but 2×2×4 k-points changed 15 polarisations by 0.3% at most.", "Another quasi-random arrangement of the dopants changed 48 uniform barriers by 11% on average, and 37 meV per formula unit at most."], "doubts": ["Some of these results are doubtful; see the notes after them."], "starting_state": {"r²SCAN+rVV10": {"a_b_c_A": [5.284, 5.077, 5.112], "angles_deg": [91.4, 91.4, 91.4], "volume_per_cation_site_A3": 34.25, "by_element": {"Sc": {"coordination": 6.0, "bond_A": 2.142, "bader_charge_e": 2.12}, "Hf": {"coordination": 6.6, "bond_A": 2.139, "bader_charge_e": 2.73}, "Zr": {"coordination": 6.5, "bond_A": 2.149, "bader_charge_e": 2.69}, "O": {"coordination": 3.4, "bond_A": 2.144, "bader_charge_e": -1.36}}, "mean_anion_shifts_from_fluorite_A": {"tetragonal_along_a": 0.35, "polar_along_c": 0.249, "antipolar_along_c": 0.251}, "mean_stress_in_the_plane_GPa": 6.3}, "gap_eV": {"r²SCAN+rVV10": 3.91, "HSE06": 5.06}}, "uniform_reversal": {"by the tetragonal structure": {"motion": "The threefold oxygens go back through their fluorite sites, and the same layers end polar.", "barrier_meV_per_formula_unit": {"r²SCAN+rVV10": 34.7, "r²SCAN": 34.0, "PBEsol": 33.8, "LDA": 32.0, "HSE06": 35.8}, "polarisation_uC_per_cm2": {"r²SCAN+rVV10": 44.8, "r²SCAN": 42.6, "PBEsol": 45.5, "LDA": 48.0}, "steepest_slope_as_a_field_there_and_back_MV_per_cm": {"r²SCAN+rVV10": [8.3, 8.3], "r²SCAN": [7.4, 7.3], "PBEsol": [7.9, 8.0], "LDA": [8.6, 8.8]}, "reversed_state's_energy_meV_per_formula_unit": {"r²SCAN+rVV10": 6.8, "r²SCAN": 7.1, "PBEsol": 6.5, "LDA": 6.4}, "r²SCAN+rVV10": {"band": "It began as a straight one by the undistorted tetragonal structure, since a band by way of the relaxed tetragonal minimum was higher.", "polarisation_normal_to_the_film_uC_per_cm2": 25.4, "anions'_mean_travel_against_the_cations_A": 0.498, "effective_charge_of_an_anion_over_that_travel_e": -1.95, "images": {"charge_switched_uC_per_cm2": [0.0, 6.4, 13.0, 20.5, 29.5, 38.4, 45.9, 53.7, 63.4, 70.5, 77.2, 83.5, 89.5], "energy_meV_per_formula_unit": [0.0, 5.1, 16.4, 26.8, 30.1, 28.6, 27.7, 30.9, 34.5, 31.8, 22.9, 12.1, 6.8], "largest_force_left_eV_per_A": 0.05}}, "top": {"r²SCAN+rVV10": {"a_b_c_A": [5.246, 5.101, 5.083], "angles_deg": [91.5, 92.1, 91.6], "volume_per_cation_site_A3": 33.96, "by_element": {"Sc": {"coordination": 6.1, "bond_A": 2.144, "bader_charge_e": 2.13}, "Hf": {"coordination": 6.3, "bond_A": 2.125, "bader_charge_e": 2.73}, "Zr": {"coordination": 6.2, "bond_A": 2.137, "bader_charge_e": 2.69}, "O": {"coordination": 3.2, "bond_A": 2.133, "bader_charge_e": -1.36}}, "mean_anion_shifts_from_fluorite_A": {"tetragonal_along_a": 0.303, "polar_along_c": -0.098, "antipolar_along_c": -0.092}, "mean_stress_in_the_plane_GPa": 3.7}, "gap_eV": {"r²SCAN+rVV10": 4.23, "HSE06": 5.37}}}, "with the layers changing roles": {"motion": "The spacer layers turn polar as the polar ones turn into spacers. Halfway is the Pbcn structure, or the tetragonal one where the antipolar shift vanishes.", "barrier_meV_per_formula_unit": {"r²SCAN+rVV10": 32.8, "r²SCAN": 31.3, "PBEsol": 30.8, "LDA": 29.9, "HSE06": 31.8}, "polarisation_uC_per_cm2": {"r²SCAN+rVV10": 44.3, "r²SCAN": 42.2, "PBEsol": 44.9, "LDA": 47.3}, "steepest_slope_as_a_field_there_and_back_MV_per_cm": {"r²SCAN+rVV10": [8.2, 8.4], "r²SCAN": [7.2, 7.9], "PBEsol": [7.8, 7.8], "LDA": [7.9, 8.1]}, "reversed_state's_energy_meV_per_formula_unit": {"r²SCAN+rVV10": 4.5, "r²SCAN": 3.2, "PBEsol": 4.9, "LDA": 6.7}, "antipolar_shift_near_halfway_A": {"r²SCAN+rVV10": 0.07, "r²SCAN": 0.07, "PBEsol": 0.05, "LDA": 0.04}, "r²SCAN+rVV10": {"polarisation_normal_to_the_film_uC_per_cm2": 25.1, "anions'_mean_travel_against_the_cations_A": 0.493, "effective_charge_of_an_anion_over_that_travel_e": -1.95, "images": {"charge_switched_uC_per_cm2": [0.0, 2.1, 6.2, 11.7, 19.4, 30.9, 40.2, 56.5, 63.0, 72.5, 78.5, 84.6, 88.6], "energy_meV_per_formula_unit": [0.0, 1.1, 5.0, 14.2, 25.7, 30.5, 30.0, 31.8, 32.7, 27.1, 17.7, 7.5, 4.5], "largest_force_left_eV_per_A": 0.08}}, "top": {"r²SCAN+rVV10": {"a_b_c_A": [5.237, 5.109, 5.085], "angles_deg": [91.4, 92.2, 91.6], "volume_per_cation_site_A3": 33.96, "by_element": {"Sc": {"coordination": 5.7, "bond_A": 2.125, "bader_charge_e": 2.12}, "Hf": {"coordination": 6.2, "bond_A": 2.121, "bader_charge_e": 2.73}, "Zr": {"coordination": 6.4, "bond_A": 2.143, "bader_charge_e": 2.69}, "O": {"coordination": 3.2, "bond_A": 2.133, "bader_charge_e": -1.36}}, "mean_anion_shifts_from_fluorite_A": {"tetragonal_along_a": 0.303, "polar_along_c": -0.094, "antipolar_along_c": 0.106}, "mean_stress_in_the_plane_GPa": 3.0}, "gap_eV": {"r²SCAN+rVV10": 4.21, "HSE06": 5.36}}}, "across the cation planes": {"motion": "The threefold oxygens go on through a plane of cations, by the Pbcm structure. That moves charge the opposite way to the other two routes.", "barrier_meV_per_formula_unit": {"r²SCAN+rVV10": 160.7, "r²SCAN": 169.7, "PBEsol": 159.4, "LDA": 161.2, "HSE06": 186.1}, "polarisation_uC_per_cm2": {"r²SCAN+rVV10": 70.0, "r²SCAN": 71.5, "PBEsol": 69.7, "LDA": 69.3}, "steepest_slope_as_a_field_there_and_back_MV_per_cm": {"r²SCAN+rVV10": [17.3, 17.4], "r²SCAN": [17.8, 17.8], "PBEsol": [17.4, 17.6], "LDA": [18.9, 18.9]}, "reversed_state's_energy_meV_per_formula_unit": {"r²SCAN+rVV10": -3.4, "r²SCAN": -3.5, "PBEsol": -3.8, "LDA": -4.1}, "r²SCAN+rVV10": {"polarisation_normal_to_the_film_uC_per_cm2": 39.7, "anions'_mean_travel_against_the_cations_A": 0.753, "effective_charge_of_an_anion_over_that_travel_e": -2.02, "images": {"charge_switched_uC_per_cm2": [0.0, 8.4, 19.2, 32.8, 49.8, 69.5, 88.9, 105.9, 120.2, 131.7, 140.0], "energy_meV_per_formula_unit": [0.0, 8.9, 39.2, 89.1, 139.1, 160.4, 140.7, 94.0, 41.7, 6.5, -3.4], "largest_force_left_eV_per_A": 0.04}}, "top": {"r²SCAN+rVV10": {"a_b_c_A": [5.32, 5.027, 5.06], "angles_deg": [92.6, 91.6, 91.5], "volume_per_cation_site_A3": 33.76, "by_element": {"Sc": {"coordination": 5.3, "bond_A": 2.097, "bader_charge_e": 2.1}, "Hf": {"coordination": 6.1, "bond_A": 2.123, "bader_charge_e": 2.72}, "Zr": {"coordination": 6.0, "bond_A": 2.135, "bader_charge_e": 2.67}, "O": {"coordination": 3.1, "bond_A": 2.115, "bader_charge_e": -1.35}}, "mean_anion_shifts_from_fluorite_A": {"tetragonal_along_a": 0.338, "polar_along_c": 0.617, "antipolar_along_c": 0.618}, "mean_stress_in_the_plane_GPa": 7.1}, "gap_eV": {"r²SCAN+rVV10": 3.88, "HSE06": 4.96}}}}, "easiest_uniform_route": {"r²SCAN+rVV10": "with the layers changing roles or by the tetragonal structure (within 2 meV)", "r²SCAN": "with the layers changing roles", "PBEsol": "with the layers changing roles", "LDA": "with the layers changing roles", "HSE06": "with the layers changing roles"}, "lowest_free_path_found": {"search": "PET-MAD relaxed 14 paths, towards 3 reversed states. The one that was kept, by its r²SCAN+rVV10 top, began as the route across the cation planes, taken by single rows of oxygen. It has 9 high summits in PET-MAD, of which r²SCAN+rVV10 refined 1.", "barrier_meV_per_formula_unit": {"r²SCAN+rVV10": 24.3, "r²SCAN": 21.8, "PBEsol": 16.8, "LDA": 20.8, "HSE06": 24.6}, "PET-MAD": {"deepest_well_on_the_way_under_both_polar_states_meV_per_formula_unit": 35}, "r²SCAN+rVV10": {"barrier_eV_per_cell": 0.78, "barrier_over_the_lowest_uniform_one": 0.74, "rows_of_oxygen_at_the_top": {"under a fifth of the way": 2, "on their way": 6, "over four fifths of the way": 0}}, "top": {"r²SCAN+rVV10": {"a_b_c_A": [5.315, 5.029, 5.112], "angles_deg": [92.0, 91.0, 91.6], "volume_per_cation_site_A3": 34.12, "by_element": {"Sc": {"coordination": 6.2, "bond_A": 2.137, "bader_charge_e": 2.11}, "Hf": {"coordination": 6.6, "bond_A": 2.13, "bader_charge_e": 2.72}, "Zr": {"coordination": 6.5, "bond_A": 2.143, "bader_charge_e": 2.68}, "O": {"coordination": 3.4, "bond_A": 2.134, "bader_charge_e": -1.35}}, "mean_anion_shifts_from_fluorite_A": {"tetragonal_along_a": 0.312, "polar_along_c": 0.523, "antipolar_along_c": 0.52}, "mean_stress_in_the_plane_GPa": 3.2}, "gap_eV": {"r²SCAN+rVV10": 4.18, "HSE06": 5.36}}}, "changes": {"from": "Hf0.5Zr0.5O2 with Sc on 6.25% of the cation sites and compensating vacancies on 1.56% of the O sites, as a (111) film at 0% biaxial strain", "the barrier to uniform reversal by the tetragonal structure, in meV per formula unit": {"r²SCAN+rVV10": -13.6, "r²SCAN": -14.6, "PBEsol": -12.4, "LDA": -10.8, "HSE06": -11.0, "methods_agree_on_the_sign": "yes"}, "the barrier to uniform reversal with the layers changing roles, in meV per formula unit": {"r²SCAN+rVV10": -20.4, "r²SCAN": -21.3, "PBEsol": -20.0, "LDA": -18.6, "HSE06": -19.4, "methods_agree_on_the_sign": "yes"}, "the barrier to uniform reversal across the cation planes, in meV per formula unit": {"r²SCAN+rVV10": 9.3, "r²SCAN": 8.6, "PBEsol": 7.4, "LDA": 9.2, "HSE06": 8.3, "methods_agree_on_the_sign": "yes"}, "the barrier on the lowest free path found, in meV per formula unit": {"r²SCAN+rVV10": -20.7, "r²SCAN": -24.0, "PBEsol": -26.1, "LDA": -17.9, "HSE06": -19.3, "methods_agree_on_the_sign": "yes", "note": "The two paths lead to different reversed states, by different routes, which the methods can rank differently. The two paths differ in kind, as only one has its rows in step at its top."}, "the polarisation that reverses by the tetragonal structure, in μC/cm²": {"r²SCAN+rVV10": -5.3, "r²SCAN": -5.8, "PBEsol": -5.2, "LDA": -4.6, "methods_agree_on_the_sign": "yes"}, "the polarisation that reverses across the cation planes, in μC/cm²": {"r²SCAN+rVV10": 3.2, "r²SCAN": 3.7, "PBEsol": 3.2, "LDA": 2.7, "methods_agree_on_the_sign": "yes"}}, "r²SCAN+rVV10_structure_at_the_top_with_the_layers_changing_roles": {"cell_A": [[10.472, -0.067, -0.183], [-0.22, 10.214, -0.183], [-0.22, -0.067, 10.167]], "fractional_positions": {"Sc": "0.0096 0.9943 0.0283; 0.2282 0.5034 0.2875", "Hf": "0.0111 0.9994 0.5260; 0.9932 0.2564 0.7761; 0.0111 0.4945 0.5248; 0.9889 0.7563 0.2773; 0.2565 0.2465 0.5160; 0.2592 0.7456 0.5178; 0.5018 0.2510 0.2803; 0.4907 0.2617 0.7826; 0.5123 0.5198 0.0132; 0.5091 0.4980 0.5197; 0.4938 0.7586 0.2779; 0.7459 0.9874 0.7730; 0.7600 0.2409 0.0104; 0.7583 0.2448 0.5186; 0.7621 0.7474 0.0105", "Zr": "0.9918 0.2522 0.2737; 0.0132 0.5015 0.0236; 0.9946 0.7561 0.7761; 0.2380 0.9901 0.2770; 0.2444 0.9871 0.7717; 0.2351 0.2316 0.0062; 0.2448 0.4942 0.7725; 0.2534 0.7482 0.0243; 0.5010 0.0139 0.0257; 0.5117 0.0024 0.5262; 0.4924 0.7609 0.7763; 0.7443 0.9958 0.2670; 0.7384 0.4950 0.2679; 0.7461 0.4904 0.7689; 0.7562 0.7472 0.5170", "O": "0.1560 0.1070 0.1341; 0.0923 0.1145 0.3825; 0.1710 0.1088 0.6268; 0.0979 0.1214 0.8849; 0.1099 0.3618 0.1441; 0.1419 0.3672 0.4040; 0.1003 0.3667 0.6490; 0.1420 0.3711 0.8936; 0.1672 0.6056 0.1266; 0.0885 0.6146 0.3809; 0.1680 0.6094 0.6270; 0.0976 0.6161 0.8798; 0.0987 0.8593 0.1497; 0.1443 0.8670 0.4021; 0.1006 0.8682 0.6482; 0.1458 0.8691 0.8977; 0.4009 0.1664 0.1223; 0.3464 0.1354 0.3786; 0.4208 0.1397 0.6298; 0.3461 0.1334 0.8756; 0.3926 0.3834 0.3806; 0.3517 0.3787 0.6479; 0.3889 0.3813 0.9144; 0.4129 0.6407 0.1267; 0.3418 0.6421 0.3761; 0.4171 0.6352 0.6261; 0.3508 0.6350 0.8807; 0.3470 0.8896 0.1470; 0.3953 0.8821 0.3997; 0.3529 0.8766 0.6495; 0.3947 0.8844 0.8990; 0.6508 0.1330 0.1365; 0.5967 0.1153 0.3841; 0.6741 0.1046 0.6261; 0.5959 0.1223 0.8808; 0.5657 0.3934 0.1558; 0.6474 0.3676 0.3970; 0.5978 0.3636 0.6459; 0.6434 0.3745 0.9000; 0.6640 0.6235 0.1270; 0.5889 0.6161 0.3799; 0.6679 0.6033 0.6222; 0.6033 0.6242 0.8748; 0.5890 0.8870 0.1518; 0.6475 0.8687 0.3948; 0.6026 0.8653 0.6473; 0.6448 0.8748 0.9020; 0.9015 0.1299 0.1286; 0.8434 0.1383 0.3783; 0.9199 0.1391 0.6249; 0.8454 0.1345 0.8717; 0.8407 0.3754 0.1457; 0.8947 0.3839 0.3945; 0.8531 0.3774 0.6471; 0.8940 0.3765 0.8986; 0.9144 0.6332 0.1272; 0.8375 0.6404 0.3718; 0.9159 0.6354 0.6248; 0.8499 0.6303 0.8782; 0.8448 0.8713 0.1514; 0.8959 0.8849 0.3981; 0.8532 0.8798 0.6480; 0.8923 0.8777 0.8975"}}, "notes_on_the_results": {"doubts": ["In PET-MAD the free path passes through a structure 35 meV per formula unit below both polar states. The barrier that is given counts from the start, and the climb out of that structure is larger."]}, "run_times": ["tighter r²SCAN+rVV10 relaxations of the phases in our DFT code, 6 runs (95 atoms): 91 to 267 s each on 8 vCPUs (Intel Xeon).", "one route's r²SCAN+rVV10 relaxations and elastic bands in our DFT code, with starts and steps from PET-MAD, 4 runs (95 atoms): 976 to 1,539 s each on 8 vCPUs (AMD EPYC, Intel Xeon).", "a search for paths with PET-MAD, and its r²SCAN+rVV10 saddles in our DFT code, 2 runs (95 atoms): 1,274 to 1,476 s each on 16 vCPUs (AMD EPYC, Intel Xeon).", "r²SCAN+rVV10 single points in our DFT code, with a search for lower electronic states and Bader charges (95 atoms): 7,387 s on 8 vCPUs (Intel Xeon).", "the phases, bands and saddle relaxed again in r²SCAN, in our DFT code, with steps from PET-MAD (95 atoms): 2,810 s on 8 vCPUs (Intel Xeon).", "tighter r²SCAN relaxations of the phases in our DFT code (95 atoms): 589 s on 8 vCPUs (Intel Xeon).", "r²SCAN single points in our DFT code, with a search for lower electronic states (95 atoms): 1,176 s on 8 vCPUs (Intel Xeon).", "the phases, bands and saddle relaxed again in PBEsol, in our DFT code, with steps from PET-MAD (95 atoms): 2,626 s on 8 vCPUs (Intel Xeon).", "tighter PBEsol relaxations of the phases in our DFT code (95 atoms): 308 s on 8 vCPUs (AMD EPYC).", "PBEsol single points in our DFT code, with a search for lower electronic states (95 atoms): 319 s on 8 vCPUs (Intel Xeon).", "the phases, bands and saddle relaxed again in LDA, in our DFT code, with steps from PET-MAD (95 atoms): 5,505 s on 8 vCPUs (Intel Xeon).", "tighter LDA relaxations of the phases in our DFT code (95 atoms): 625 s on 8 vCPUs (Intel Xeon).", "LDA single points in our DFT code, with a search for lower electronic states (95 atoms): 203 s on 8 vCPUs (Intel Xeon).", "HSE06 single points in our DFT code, with a search for lower electronic states (95 atoms): 3,977 s on 16 vCPUs (Intel Xeon).", "r²SCAN+rVV10 single points in our DFT code, with a search for lower electronic states and Berry phases (95 atoms): 2,683 s on 8 vCPUs (AMD EPYC 9755).", "r²SCAN single points in our DFT code, with a search for lower electronic states and Berry phases (95 atoms): 3,229 s on 8 vCPUs (AMD EPYC 9755).", "PBEsol single points in our DFT code, with a search for lower electronic states and Berry phases (95 atoms): 842 s on 8 vCPUs (Intel Xeon).", "LDA single points in our DFT code, with a search for lower electronic states and Berry phases (95 atoms): 411 s on 8 vCPUs (AMD EPYC)."]}